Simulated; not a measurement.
{"formula": "BeSe", "space_group": "P-3m1", "property": "electronic permittivity and Born charges", "method": {"name": "HSE06 perturbation theory, with the ions held, on the structure from r²SCAN+rVV10", "program": "dft", "known_error": "In our tests of HSE06 on 19 crystals without moments, the electronic permittivity was typically 2% from the measured one, and at worst 35% too low."}, "notes": ["The indices and the reflectance, at normal incidence, hold well below the gap and above the vibrations, and the polarisability is by Clausius and Mossotti's relation. A single permittivity is a mean over directions, and the single index and the reflectance follow from the mean electronic permittivity. The principal indices are listed lowest first, and the birefringence is their spread.", "Tensors have x along a and y in the plane of a and b, and a Born tensor is that of the atom at its site's listed position, with a row for each direction of the field.", "The structure's stability wasn't tested in HSE06.", "The remaining notes are on the crystal's structure and ground state.", "The gap in r²SCAN+rVV10 is typically 20 to 30% too narrow, by our tests."], "structure": {"cell": {"a": 3.644, "c": 6.414}, "sites": [["Be", "2d", "1/3", "2/3", 0.124], ["Se", "2d", "1/3", "2/3", 0.7634]], "relaxed_in": "r²SCAN+rVV10", "starting_structure": "a calculated one from the Alexandria database"}, "values": {"electronic_permittivity": 4.93, "refractive_index": 2.22, "principal_refractive_indices": [2.056, 2.299, 2.299], "birefringence": 0.243, "reflectance_below_the_gap": 0.144, "electronic_polarisability_Å3_per_formula_unit": 4.99, "electronic_permittivity_tensor": [[5.28, 0, 0], [0, 5.28, 0], [0, 0, 4.23]], "born_charges_e": [{"site": "Be", "mean": 1.4, "tensor": [[1.64, 0, 0], [0, 1.64, 0], [0, 0, 0.91]]}, {"site": "Se", "mean": -1.4, "tensor": [[-1.64, 0, 0], [0, -1.64, 0], [0, 0, -0.91]]}]}, "measured": ["Measured on BeSe (F-43m): electronic permittivity 6.1."], "ground_state": {"method": "r²SCAN+rVV10", "program": "dft", "energy_above_hull_meV_per_atom": 110, "magnetic_order": "none"}, "notes_on_the_results": {"notes": ["The remaining notes are on the crystal's structure and ground state.", "The crystal's relaxation began in space group C2/m with 4 atoms in the primitive cell, and ended within 0.03 Å of the higher symmetry of space group P-3m1.", "The crystal lies 110 meV per atom above another structure of this formula, one from the Materials Project in space group F-43m."]}, "run_times": {"this_property": ["HSE06 single point (4 atoms, 36 k-points): 2 s on 16 vCPUs (AMD EPYC).", "HSE06 DFPT permittivity and Born charges with their ground state (4 atoms, 36 k-points, further k-points of its own for the field's response): 12 s on 16 vCPUs (AMD EPYC).", "Together these used 3.7 vCPU-minutes."]}}